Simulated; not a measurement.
{"series": "Dopants on 3.12% of the Ge sites of Si₃Ge (3.8×10²⁰ cm⁻³)", "what_changes": "the dopant", "about": "These values are gathered from the members' own records, and the series may have further members that aren't given here. A pair of members is compared in the methods that have both. The methods disagree on it if two put it in opposite orders, each by more than any stated margin, and it's otherwise too close to tell if one is within that margin. Signs are counted likewise. A percentage is null where the mean size is within the margin. Agreement between methods doesn't show that they're right.", "quantities": [{"quantity": "free electrons for each dopant, with holes negative", "methods_and_checks": ["Plane-wave PAW calculations in VASP 6.6.1 (our patched build) of ordered supercells with the undoped lattice, on r²SCAN's structures (with rVV10 in a layered host), with no spin–orbit coupling. Our own script unfolds their bands onto the host's."], "members": [{"member": "B", "HSE06": -1.0, "r²SCAN": -1.0, "TASK": -1.0, "LAK": -1.0}, {"member": "C", "r²SCAN": 0.0, "TASK": 0.0, "LAK": 0.0}, {"member": "N", "note": "It lowers its site's symmetry to the point group m. Another site or form lies close, and the other methods might prefer it. In r²SCAN, TASK and LAK it has a moment. In r²SCAN, TASK and LAK a band edge isn't well defined.", "r²SCAN": 0.0, "TASK": 0.0, "LAK": 0.0}, {"member": "Al", "HSE06": -1.0, "r²SCAN": -1.0, "TASK": -1.0, "LAK": -1.0}, {"member": "P", "HSE06": 1.0, "r²SCAN": 1.0, "TASK": 1.0, "LAK": 1.0}, {"member": "Ga", "r²SCAN": -1.0, "TASK": -1.0, "LAK": -1.0}, {"member": "As", "HSE06": 1.0, "r²SCAN": 1.0, "TASK": 1.0, "LAK": 1.0}, {"member": "In", "HSE06": -1.0, "r²SCAN": -1.0, "TASK": -1.0, "LAK": -1.0}, {"member": "Sn", "HSE06": 0.0, "r²SCAN": 0.0, "TASK": 0.0, "LAK": 0.0}, {"member": "Sb", "HSE06": 1.0, "r²SCAN": 1.0, "TASK": 1.0, "LAK": 1.0}, {"member": "Te", "note": "In HSE06, r²SCAN and TASK it mixes so much with the band that its mass is rough.", "HSE06": 2.0, "r²SCAN": 2.0, "TASK": 2.0, "LAK": 2.0}, {"member": "Tl", "note": "In HSE06, r²SCAN and LAK it mixes so much with the band that its mass is rough.", "HSE06": -1.0, "r²SCAN": -1.0, "TASK": -1.0, "LAK": -1.0}, {"member": "Pb", "HSE06": 0.0, "r²SCAN": 0.0, "TASK": 0.0, "LAK": 0.0}, {"member": "Bi", "note": "In HSE06, r²SCAN, TASK and LAK its effect on the Fermi level is uncertain.", "HSE06": 1.0, "r²SCAN": 1.0, "TASK": 1.0, "LAK": 1.0}], "agreement": {"margin": 0.15, "all methods": {"on_each_member's_sign": {"agree": 10, "disagree": 0, "too_close_to_tell": 4}, "on_each_pair's_order": {"agree": 69, "disagree": 0, "too_close_to_tell": 22}}, "TASK against r²SCAN": {"on_each_member's_sign": {"agree": 10, "disagree": 0, "too_close_to_tell": 4}, "on_each_pair's_order": {"agree": 69, "disagree": 0, "too_close_to_tell": 22}, "mean_difference": 0.0, "mean_absolute_difference_as_percent_of_the_mean_size": 0.0, "mean_absolute_difference_in_changes_between_members_as_percent_of_their_mean_size": 0.0}, "LAK against r²SCAN": {"on_each_member's_sign": {"agree": 10, "disagree": 0, "too_close_to_tell": 4}, "on_each_pair's_order": {"agree": 69, "disagree": 0, "too_close_to_tell": 22}, "mean_difference": 0.0, "mean_absolute_difference_as_percent_of_the_mean_size": 0.0, "mean_absolute_difference_in_changes_between_members_as_percent_of_their_mean_size": 0.0}, "HSE06 against r²SCAN": {"on_each_member's_sign": {"agree": 9, "disagree": 0, "too_close_to_tell": 2}, "on_each_pair's_order": {"agree": 42, "disagree": 0, "too_close_to_tell": 13}, "mean_difference": 0.0, "mean_absolute_difference_as_percent_of_the_mean_size": 0.0, "mean_absolute_difference_in_changes_between_members_as_percent_of_their_mean_size": 0.0}}}, {"quantity": "the change in the gap between the host's band edges, at the undoped lattice, in eV", "methods_and_checks": ["Plane-wave PAW calculations in VASP 6.6.1 (our patched build) of ordered supercells with the undoped lattice, on r²SCAN's structures (with rVV10 in a layered host), with no spin–orbit coupling. Our own script unfolds their bands onto the host's. None of these functionals has the carriers' dynamical screening, which narrows a real doped crystal's gap, and only the hybrid has part of their exchange. The gap's narrowing by carriers missed our check: for Si in β-Ga₂O₃ and Zn in GaAs, HSE06 gave only about 12% of that inferred from measurements, and the meta-GGAs about 5%. For 11 isovalent dopants in tetrahedral hosts and In₂O₃, HSE06's change of gap, with the lattice free, always had the measured sign, and a median error of 0.02 eV, or 18% (15 to 34% in the meta-GGAs). It missed our check on the differences between one host's dopants. The array's shape matters. For 147 dopants in two shapes of cell, scaled to one concentration, r²SCAN's change of gap differed by a median of 0.012 eV (28% of it), and for one in ten by over 0.04 eV, or more than its own size. The edges are the host's own, at Γ and at M, and each is the mean of any states that the dopant splits, at one k-point of the cell. Its own states, a split-off one or another valley may lie further into the gap."], "members": [{"member": "B", "HSE06": -0.015, "r²SCAN": 0.005, "TASK": 0.003, "LAK": 0.003}, {"member": "C", "r²SCAN": -0.012, "TASK": -0.008, "LAK": -0.021}, {"member": "N", "note": "It lowers its site's symmetry to the point group m. Another site or form lies close, and the other methods might prefer it. In r²SCAN, TASK and LAK it has a moment. In r²SCAN, TASK and LAK a band edge isn't well defined."}, {"member": "Al", "HSE06": -0.054, "r²SCAN": -0.032, "TASK": -0.034, "LAK": -0.037}, {"member": "P", "HSE06": -0.056, "r²SCAN": -0.036, "TASK": -0.047, "LAK": -0.042}, {"member": "Ga", "r²SCAN": -0.036, "TASK": -0.039, "LAK": -0.041}, {"member": "As", "HSE06": -0.085, "r²SCAN": -0.061, "TASK": -0.077, "LAK": -0.07}, {"member": "In", "HSE06": -0.13, "r²SCAN": -0.1, "TASK": -0.108, "LAK": -0.115}, {"member": "Sn", "HSE06": -0.021, "r²SCAN": -0.02, "TASK": -0.024, "LAK": -0.022}, {"member": "Sb", "HSE06": -0.068, "r²SCAN": -0.046, "TASK": -0.068, "LAK": -0.05}, {"member": "Te", "note": "In HSE06, r²SCAN and TASK it mixes so much with the band that its mass is rough.", "HSE06": -0.282, "r²SCAN": -0.203, "TASK": -0.251, "LAK": -0.244}, {"member": "Tl", "note": "In HSE06, r²SCAN and LAK it mixes so much with the band that its mass is rough.", "HSE06": -0.18, "r²SCAN": -0.143, "TASK": -0.154, "LAK": -0.171}, {"member": "Pb", "HSE06": -0.059, "r²SCAN": -0.056, "TASK": -0.065, "LAK": -0.065}, {"member": "Bi", "note": "In HSE06, r²SCAN, TASK and LAK its effect on the Fermi level is uncertain.", "HSE06": -0.145, "r²SCAN": -0.113, "TASK": -0.15, "LAK": -0.137}], "agreement": {"margin": 0.01, "all methods": {"on_each_member's_sign": {"agree": 11, "disagree": 0, "too_close_to_tell": 2}, "on_each_pair's_order": {"agree": 64, "disagree": 0, "too_close_to_tell": 14}}, "TASK against r²SCAN": {"on_each_member's_sign": {"agree": 11, "disagree": 0, "too_close_to_tell": 2}, "on_each_pair's_order": {"agree": 67, "disagree": 0, "too_close_to_tell": 11}, "mean_difference": -0.013, "mean_absolute_difference_as_percent_of_the_mean_size": 20.5, "mean_absolute_difference_in_changes_between_members_as_percent_of_their_mean_size": 24.4}, "LAK against r²SCAN": {"on_each_member's_sign": {"agree": 12, "disagree": 0, "too_close_to_tell": 1}, "on_each_pair's_order": {"agree": 70, "disagree": 0, "too_close_to_tell": 8}, "mean_difference": -0.0122, "mean_absolute_difference_as_percent_of_the_mean_size": 18.4, "mean_absolute_difference_in_changes_between_members_as_percent_of_their_mean_size": 19.0}, "HSE06 against r²SCAN": {"on_each_member's_sign": {"agree": 10, "disagree": 0, "too_close_to_tell": 1}, "on_each_pair's_order": {"agree": 48, "disagree": 0, "too_close_to_tell": 7}, "mean_difference": -0.0264, "mean_absolute_difference_as_percent_of_the_mean_size": 35.6, "mean_absolute_difference_in_changes_between_members_as_percent_of_their_mean_size": 30.4}}}, {"quantity": "the change in the gap once the lattice is free, in eV", "methods_and_checks": ["Plane-wave PAW calculations in VASP 6.6.1 (our patched build) of ordered supercells with the undoped lattice, on r²SCAN's structures (with rVV10 in a layered host), with no spin–orbit coupling. Our own script unfolds their bands onto the host's. None of these functionals has the carriers' dynamical screening, which narrows a real doped crystal's gap, and only the hybrid has part of their exchange. The gap's narrowing by carriers missed our check: for Si in β-Ga₂O₃ and Zn in GaAs, HSE06 gave only about 12% of that inferred from measurements, and the meta-GGAs about 5%. For 11 isovalent dopants in tetrahedral hosts and In₂O₃, HSE06's change of gap, with the lattice free, always had the measured sign, and a median error of 0.02 eV, or 18% (15 to 34% in the meta-GGAs). It missed our check on the differences between one host's dopants. The array's shape matters. For 147 dopants in two shapes of cell, scaled to one concentration, r²SCAN's change of gap differed by a median of 0.012 eV (28% of it), and for one in ten by over 0.04 eV, or more than its own size. The edges are the host's own, at Γ and at M, and each is the mean of any states that the dopant splits, at one k-point of the cell. Its own states, a split-off one or another valley may lie further into the gap. To that is added the undoped host's change of gap, in r²SCAN, under the strain that would free the doped cell."], "members": [{"member": "B", "HSE06": -0.032, "r²SCAN": -0.012, "TASK": -0.014, "LAK": -0.014}, {"member": "C", "r²SCAN": -0.032, "TASK": -0.027, "LAK": -0.04}, {"member": "N", "note": "It lowers its site's symmetry to the point group m. Another site or form lies close, and the other methods might prefer it. In r²SCAN, TASK and LAK it has a moment. In r²SCAN, TASK and LAK a band edge isn't well defined."}, {"member": "Al", "HSE06": -0.056, "r²SCAN": -0.033, "TASK": -0.035, "LAK": -0.038}, {"member": "P", "HSE06": -0.069, "r²SCAN": -0.049, "TASK": -0.06, "LAK": -0.055}, {"member": "Ga", "r²SCAN": -0.039, "TASK": -0.042, "LAK": -0.044}, {"member": "As", "HSE06": -0.094, "r²SCAN": -0.07, "TASK": -0.086, "LAK": -0.079}, {"member": "In", "HSE06": -0.128, "r²SCAN": -0.097, "TASK": -0.106, "LAK": -0.113}, {"member": "Sn", "HSE06": -0.014, "r²SCAN": -0.013, "TASK": -0.017, "LAK": -0.014}, {"member": "Sb", "HSE06": -0.07, "r²SCAN": -0.048, "TASK": -0.07, "LAK": -0.052}, {"member": "Te", "note": "In HSE06, r²SCAN and TASK it mixes so much with the band that its mass is rough.", "HSE06": -0.287, "r²SCAN": -0.208, "TASK": -0.256, "LAK": -0.249}, {"member": "Tl", "note": "In HSE06, r²SCAN and LAK it mixes so much with the band that its mass is rough.", "HSE06": -0.179, "r²SCAN": -0.141, "TASK": -0.153, "LAK": -0.169}, {"member": "Pb", "HSE06": -0.049, "r²SCAN": -0.046, "TASK": -0.055, "LAK": -0.055}, {"member": "Bi", "note": "In HSE06, r²SCAN, TASK and LAK its effect on the Fermi level is uncertain.", "HSE06": -0.144, "r²SCAN": -0.111, "TASK": -0.149, "LAK": -0.136}], "agreement": {"margin": 0.01, "all methods": {"on_each_member's_sign": {"agree": 13, "disagree": 0}, "on_each_pair's_order": {"agree": 65, "disagree": 0, "too_close_to_tell": 13}}, "TASK against r²SCAN": {"on_each_member's_sign": {"agree": 13, "disagree": 0}, "on_each_pair's_order": {"agree": 66, "disagree": 0, "too_close_to_tell": 12}, "mean_difference": -0.0132, "mean_absolute_difference_as_percent_of_the_mean_size": 20.1, "mean_absolute_difference_in_changes_between_members_as_percent_of_their_mean_size": 26.6}, "LAK against r²SCAN": {"on_each_member's_sign": {"agree": 13, "disagree": 0}, "on_each_pair's_order": {"agree": 68, "disagree": 0, "too_close_to_tell": 10}, "mean_difference": -0.0122, "mean_absolute_difference_as_percent_of_the_mean_size": 17.7, "mean_absolute_difference_in_changes_between_members_as_percent_of_their_mean_size": 20.8}, "HSE06 against r²SCAN": {"on_each_member's_sign": {"agree": 11, "disagree": 0}, "on_each_pair's_order": {"agree": 50, "disagree": 0, "too_close_to_tell": 5}, "mean_difference": -0.0267, "mean_absolute_difference_as_percent_of_the_mean_size": 35.5, "mean_absolute_difference_in_changes_between_members_as_percent_of_their_mean_size": 32.1}}}, {"quantity": "the Fermi level's depth into the valence band, in eV", "methods_and_checks": ["Plane-wave PAW calculations in VASP 6.6.1 (our patched build) of ordered supercells with the undoped lattice, on r²SCAN's structures (with rVV10 in a layered host), with no spin–orbit coupling. Our own script unfolds their bands onto the host's. The rise of the absorption edge, or of the Fermi level over the valence edge, missed our check: for 10 donors in oxides and GaN, HSE06's was always above the measured one, by a median of 0.24 eV, or 82%, and the meta-GGAs' by 0.23 to 0.29 eV. It had the right order in 39 of the 41 pairs of one lab's samples that differ by over 0.05 eV. Between two shapes of cell, for 120 donors and acceptors in r²SCAN, the dopant's effect on the Fermi level differed by a median of 0.006 eV (2% of its depth), and for one in ten by over 0.04 eV (9%). Its effect on the mass differed by under 4% of the mass for nine in ten."], "members": [{"member": "B", "HSE06": 0.183, "r²SCAN": 0.185, "TASK": 0.207, "LAK": 0.18}, {"member": "Al", "HSE06": 0.179, "r²SCAN": 0.181, "TASK": 0.202, "LAK": 0.175}, {"member": "Ga", "r²SCAN": 0.184, "TASK": 0.206, "LAK": 0.178}, {"member": "In", "HSE06": 0.178, "r²SCAN": 0.179, "TASK": 0.199, "LAK": 0.17}, {"member": "Tl", "note": "In HSE06, r²SCAN and LAK it mixes so much with the band that its mass is rough.", "HSE06": 0.179, "r²SCAN": 0.181, "TASK": 0.199, "LAK": 0.17}], "agreement": {"margin": 0.03, "all methods": {"on_each_member's_sign": {"agree": 5, "disagree": 0}, "on_each_pair's_order": {"agree": 0, "disagree": 0, "too_close_to_tell": 10}}, "TASK against r²SCAN": {"on_each_member's_sign": {"agree": 5, "disagree": 0}, "on_each_pair's_order": {"agree": 0, "disagree": 0, "too_close_to_tell": 10}, "mean_difference": 0.0206, "mean_absolute_difference_as_percent_of_the_mean_size": 11.3, "mean_absolute_difference_in_changes_between_members_as_percent_of_their_mean_size": null}, "LAK against r²SCAN": {"on_each_member's_sign": {"agree": 5, "disagree": 0}, "on_each_pair's_order": {"agree": 0, "disagree": 0, "too_close_to_tell": 10}, "mean_difference": -0.0074, "mean_absolute_difference_as_percent_of_the_mean_size": 4.1, "mean_absolute_difference_in_changes_between_members_as_percent_of_their_mean_size": null}, "HSE06 against r²SCAN": {"on_each_member's_sign": {"agree": 4, "disagree": 0}, "on_each_pair's_order": {"agree": 0, "disagree": 0, "too_close_to_tell": 6}, "mean_difference": -0.00175, "mean_absolute_difference_as_percent_of_the_mean_size": 1.0, "mean_absolute_difference_in_changes_between_members_as_percent_of_their_mean_size": null}}}, {"quantity": "the holes' optical mass, in free electron masses", "methods_and_checks": ["Plane-wave PAW calculations in VASP 6.6.1 (our patched build) of ordered supercells with the undoped lattice, on r²SCAN's structures (with rVV10 in a layered host), with no spin–orbit coupling. Our own script unfolds their bands onto the host's. The masses missed our check against measured plasma energies: for 10 pairs of host and dopant, HSE06's median error was 32%, and the meta-GGAs' 19 to 34%. In HSE06, Mo in In₂O₃ got no mass, and counts as a miss. P in Ge was within 1%, Sn in In₂O₃ about 10% too light, C in GaAs 45% too heavy, and Nb in SrTiO₃ 65% too light. Two labs' masses for Al in ZnO themselves differ by a factor of 1.8. Between two shapes of cell, for 120 donors and acceptors in r²SCAN, the dopant's effect on the Fermi level differed by a median of 0.006 eV (2% of its depth), and for one in ten by over 0.04 eV (9%). Its effect on the mass differed by under 4% of the mass for nine in ten."], "members": [{"member": "B", "HSE06": 0.325, "r²SCAN": 0.32, "TASK": 0.292, "LAK": 0.337}, {"member": "Al", "HSE06": 0.333, "r²SCAN": 0.329, "TASK": 0.299, "LAK": 0.347}, {"member": "Ga", "r²SCAN": 0.324, "TASK": 0.295, "LAK": 0.343}, {"member": "In", "HSE06": 0.348, "r²SCAN": 0.342, "TASK": 0.313, "LAK": 0.37}, {"member": "Tl", "note": "In HSE06, r²SCAN and LAK it mixes so much with the band that its mass is rough.", "HSE06": 0.354, "r²SCAN": 0.348, "TASK": 0.32, "LAK": 0.381}], "agreement": {"margin": 0.03, "all methods": {"on_each_member's_sign": {"agree": 5, "disagree": 0}, "on_each_pair's_order": {"agree": 0, "disagree": 0, "too_close_to_tell": 10}}, "TASK against r²SCAN": {"on_each_member's_sign": {"agree": 5, "disagree": 0}, "on_each_pair's_order": {"agree": 0, "disagree": 0, "too_close_to_tell": 10}, "mean_difference": -0.0288, "mean_absolute_difference_as_percent_of_the_mean_size": 8.7, "mean_absolute_difference_in_changes_between_members_as_percent_of_their_mean_size": null}, "LAK against r²SCAN": {"on_each_member's_sign": {"agree": 5, "disagree": 0}, "on_each_pair's_order": {"agree": 0, "disagree": 0, "too_close_to_tell": 10}, "mean_difference": 0.023, "mean_absolute_difference_as_percent_of_the_mean_size": 6.9, "mean_absolute_difference_in_changes_between_members_as_percent_of_their_mean_size": null}, "HSE06 against r²SCAN": {"on_each_member's_sign": {"agree": 4, "disagree": 0}, "on_each_pair's_order": {"agree": 0, "disagree": 0, "too_close_to_tell": 6}, "mean_difference": 0.00525, "mean_absolute_difference_as_percent_of_the_mean_size": 1.6, "mean_absolute_difference_in_changes_between_members_as_percent_of_their_mean_size": null}}}, {"quantity": "the holes' optical mass over that of the undoped host's rigid bands with as many, less one, in %", "methods_and_checks": ["Plane-wave PAW calculations in VASP 6.6.1 (our patched build) of ordered supercells with the undoped lattice, on r²SCAN's structures (with rVV10 in a layered host), with no spin–orbit coupling. Our own script unfolds their bands onto the host's. Between two shapes of cell, for 120 donors and acceptors in r²SCAN, the dopant's effect on the Fermi level differed by a median of 0.006 eV (2% of its depth), and for one in ten by over 0.04 eV (9%). Its effect on the mass differed by under 4% of the mass for nine in ten."], "members": [{"member": "B", "HSE06": 0.0, "r²SCAN": 1.0, "TASK": 1.0, "LAK": 1.0}, {"member": "Al", "HSE06": 2.0, "r²SCAN": 3.0, "TASK": 3.0, "LAK": 4.0}, {"member": "Ga", "r²SCAN": 2.0, "TASK": 2.0, "LAK": 3.0}, {"member": "In", "HSE06": 7.0, "r²SCAN": 8.0, "TASK": 8.0, "LAK": 11.0}, {"member": "Tl", "note": "In HSE06, r²SCAN and LAK it mixes so much with the band that its mass is rough.", "HSE06": 9.0, "r²SCAN": 9.0, "TASK": 10.0, "LAK": 14.0}], "agreement": {"margin": 8.0, "all methods": {"on_each_member's_sign": {"agree": 1, "disagree": 0, "too_close_to_tell": 4}, "on_each_pair's_order": {"agree": 0, "disagree": 0, "too_close_to_tell": 10}}, "TASK against r²SCAN": {"on_each_member's_sign": {"agree": 1, "disagree": 0, "too_close_to_tell": 4}, "on_each_pair's_order": {"agree": 0, "disagree": 0, "too_close_to_tell": 10}, "mean_difference": 0.2, "mean_absolute_difference_as_percent_of_the_mean_size": null, "mean_absolute_difference_in_changes_between_members_as_percent_of_their_mean_size": null}, "LAK against r²SCAN": {"on_each_member's_sign": {"agree": 1, "disagree": 0, "too_close_to_tell": 4}, "on_each_pair's_order": {"agree": 0, "disagree": 0, "too_close_to_tell": 10}, "mean_difference": 2.0, "mean_absolute_difference_as_percent_of_the_mean_size": null, "mean_absolute_difference_in_changes_between_members_as_percent_of_their_mean_size": null}, "HSE06 against r²SCAN": {"on_each_member's_sign": {"agree": 1, "disagree": 0, "too_close_to_tell": 3}, "on_each_pair's_order": {"agree": 0, "disagree": 0, "too_close_to_tell": 6}, "mean_difference": -0.75, "mean_absolute_difference_as_percent_of_the_mean_size": null, "mean_absolute_difference_in_changes_between_members_as_percent_of_their_mean_size": null}}}, {"quantity": "the lattice's mean linear strain over the dopants' density, in Å³", "methods_and_checks": [{"for": ["B", "C", "N", "Al", "Ga", "In", "Sn", "Tl", "Pb"], "about": "r²SCAN in VASP 6.6.1 (our patched build): the stress of an ordered supercell, relaxed at the undoped lattice, over the host's stiffness. Against measured lattices, for 17 dopants in Si, Ge, diamond, GaAs, GaSb and two oxides, the median error in the strain over the dopants' density was 0.25 Å³, or 9%, with every sign right, which passed our check. In those oxides, Nb's in SrTiO₃ was 1% too large, and Sn's in In₂O₃ 37% too small. It has no layered host."}, {"for": ["P", "As", "Sb", "Te", "Bi"], "about": "r²SCAN in VASP 6.6.1 (our patched build): the stress of an ordered supercell, relaxed at the undoped lattice, over the host's stiffness. Against measured lattices, for 17 dopants in Si, Ge, diamond, GaAs, GaSb and two oxides, the median error in the strain over the dopants' density was 0.25 Å³, or 9%, with every sign right, which passed our check. In those oxides, Nb's in SrTiO₃ was 1% too large, and Sn's in In₂O₃ 37% too small. It has no layered host. "}], "members": [{"member": "B", "r²SCAN": -6.94}, {"member": "C", "r²SCAN": -9.01}, {"member": "N", "note": "It lowers its site's symmetry to the point group m. Another site or form lies close, and the other methods might prefer it. In r²SCAN, TASK and LAK it has a moment. In r²SCAN, TASK and LAK a band edge isn't well defined.", "r²SCAN": -6.68}, {"member": "Al", "r²SCAN": 1.09}, {"member": "P", "r²SCAN": -2.6}, {"member": "Ga", "r²SCAN": 0.15}, {"member": "As", "r²SCAN": -0.8}, {"member": "In", "r²SCAN": 3.34}, {"member": "Sn", "r²SCAN": 3.36}, {"member": "Sb", "r²SCAN": 2.52}, {"member": "Te", "note": "In HSE06, r²SCAN and TASK it mixes so much with the band that its mass is rough.", "r²SCAN": 2.77}, {"member": "Tl", "note": "In HSE06, r²SCAN and LAK it mixes so much with the band that its mass is rough.", "r²SCAN": 3.59}, {"member": "Pb", "r²SCAN": 4.33}, {"member": "Bi", "note": "In HSE06, r²SCAN, TASK and LAK its effect on the Fermi level is uncertain.", "r²SCAN": 3.96}]}, {"quantity": "the scattering potential for holes, in eV Å³", "methods_and_checks": ["Plane-wave PAW calculations in VASP 6.6.1 (our patched build) of ordered supercells with the undoped lattice, on r²SCAN's structures (with rVV10 in a layered host), with no spin–orbit coupling. Our own script unfolds their bands onto the host's. The array folds host states near the valence edge onto each other, and the dopant's self-consistent potential mixes them. The scattering potential is the root-mean-square matrix element between those that first become nearly level, about 0.25 eV from the edge and 0.49 Å⁻¹ apart, times the cell's volume. Where a second band is nearly level at the same wavevector, the mean includes the element with it too, which may be zero by symmetry. In the Born approximation the rate of scattering between them goes as its square. It isn't a mobility, and says nothing of scattering between other states. It's left out where the dopant mixes them strongly with further levels. It hasn't been checked against measurements."], "members": [{"member": "B", "HSE06": 15.0, "r²SCAN": 16.0, "TASK": 16.0, "LAK": 16.0}, {"member": "Al", "HSE06": 23.0, "r²SCAN": 31.0, "TASK": 32.0, "LAK": 28.0}, {"member": "Ga", "r²SCAN": 30.0, "TASK": 30.0, "LAK": 28.0}], "agreement": {"margin": 10.0, "all methods": {"on_each_member's_sign": {"agree": 3, "disagree": 0}, "on_each_pair's_order": {"agree": 1, "disagree": 0, "too_close_to_tell": 2}}, "TASK against r²SCAN": {"on_each_member's_sign": {"agree": 3, "disagree": 0}, "on_each_pair's_order": {"agree": 2, "disagree": 0, "too_close_to_tell": 1}, "mean_difference": 0.333, "mean_absolute_difference_as_percent_of_the_mean_size": 1.3, "mean_absolute_difference_in_changes_between_members_as_percent_of_their_mean_size": null}, "LAK against r²SCAN": {"on_each_member's_sign": {"agree": 3, "disagree": 0}, "on_each_pair's_order": {"agree": 2, "disagree": 0, "too_close_to_tell": 1}, "mean_difference": -1.67, "mean_absolute_difference_as_percent_of_the_mean_size": 6.5, "mean_absolute_difference_in_changes_between_members_as_percent_of_their_mean_size": null}, "HSE06 against r²SCAN": {"on_each_member's_sign": {"agree": 2, "disagree": 0}, "on_each_pair's_order": {"agree": 0, "disagree": 0, "too_close_to_tell": 1}, "mean_difference": -4.5, "mean_absolute_difference_as_percent_of_the_mean_size": 19.1, "mean_absolute_difference_in_changes_between_members_as_percent_of_their_mean_size": 46.7}}}, {"quantity": "the gap between the cell's own filled and empty bands, at the undoped lattice, in eV", "methods_and_checks": ["Plane-wave PAW calculations in VASP 6.6.1 (our patched build) of ordered supercells with the undoped lattice, on r²SCAN's structures (with rVV10 in a layered host), with no spin–orbit coupling. Our own script unfolds their bands onto the host's. It's over the k-points that were run, and counts the dopant's own bands. It's negative where they overlap, and isn't given where the carriers are clearly free or a band is partly filled."], "members": [{"member": "C", "r²SCAN": 0.54, "TASK": 0.749, "LAK": 0.907}, {"member": "N", "note": "It lowers its site's symmetry to the point group m. Another site or form lies close, and the other methods might prefer it. In r²SCAN, TASK and LAK it has a moment. In r²SCAN, TASK and LAK a band edge isn't well defined.", "r²SCAN": 0.278, "TASK": 0.513, "LAK": 0.62}, {"member": "Sn", "HSE06": 0.885, "r²SCAN": 0.533, "TASK": 0.733, "LAK": 0.907}, {"member": "Te", "note": "In HSE06, r²SCAN and TASK it mixes so much with the band that its mass is rough."}, {"member": "Tl", "note": "In HSE06, r²SCAN and LAK it mixes so much with the band that its mass is rough."}, {"member": "Pb", "HSE06": 0.847, "r²SCAN": 0.498, "TASK": 0.691, "LAK": 0.863}, {"member": "Bi", "note": "In HSE06, r²SCAN, TASK and LAK its effect on the Fermi level is uncertain."}], "agreement": {"margin": 0.01, "all methods": {"on_each_member's_sign": {"agree": 4, "disagree": 0}, "on_each_pair's_order": {"agree": 5, "disagree": 0, "too_close_to_tell": 1}}, "TASK against r²SCAN": {"on_each_member's_sign": {"agree": 4, "disagree": 0}, "on_each_pair's_order": {"agree": 5, "disagree": 0, "too_close_to_tell": 1}, "mean_difference": 0.209, "mean_absolute_difference_as_percent_of_the_mean_size": 45.3, "mean_absolute_difference_in_changes_between_members_as_percent_of_their_mean_size": 16.4}, "LAK against r²SCAN": {"on_each_member's_sign": {"agree": 4, "disagree": 0}, "on_each_pair's_order": {"agree": 5, "disagree": 0, "too_close_to_tell": 1}, "mean_difference": 0.362, "mean_absolute_difference_as_percent_of_the_mean_size": 78.3, "mean_absolute_difference_in_changes_between_members_as_percent_of_their_mean_size": 11.9}, "HSE06 against r²SCAN": {"on_each_member's_sign": {"agree": 2, "disagree": 0}, "on_each_pair's_order": {"agree": 1, "disagree": 0}, "mean_difference": 0.35, "mean_absolute_difference_as_percent_of_the_mean_size": 68.0, "mean_absolute_difference_in_changes_between_members_as_percent_of_their_mean_size": 8.6}}}, {"quantity": "the scattering potential for electrons, in eV Å³", "methods_and_checks": ["Plane-wave PAW calculations in VASP 6.6.1 (our patched build) of ordered supercells with the undoped lattice, on r²SCAN's structures (with rVV10 in a layered host), with no spin–orbit coupling. Our own script unfolds their bands onto the host's. The array folds host states near the conduction edge onto each other, and the dopant's self-consistent potential mixes them. The scattering potential is the root-mean-square matrix element between those that first become nearly level, about 0.21 eV from the edge and 0.57 Å⁻¹ apart, times the cell's volume. Where a second band is nearly level at the same wavevector, the mean includes the element with it too, which may be zero by symmetry. In the Born approximation the rate of scattering between them goes as its square. It isn't a mobility, and says nothing of scattering between other states. It's left out where the dopant mixes them strongly with further levels. It hasn't been checked against measurements."], "members": [{"member": "C", "r²SCAN": 22.0, "TASK": 31.0, "LAK": 22.0}, {"member": "P", "HSE06": 9.0, "r²SCAN": 3.0, "TASK": 4.0}, {"member": "As", "HSE06": 33.0, "r²SCAN": 29.0, "TASK": 41.0, "LAK": 31.0}, {"member": "Sn", "HSE06": 3.0, "r²SCAN": 2.0, "LAK": 2.0}, {"member": "Sb", "HSE06": 4.0, "r²SCAN": 3.0, "TASK": 13.0, "LAK": 4.0}, {"member": "Te", "note": "In HSE06, r²SCAN and TASK it mixes so much with the band that its mass is rough.", "HSE06": 83.0, "r²SCAN": 46.0, "TASK": 90.0, "LAK": 64.0}, {"member": "Pb", "HSE06": 15.0, "r²SCAN": 17.0, "TASK": 24.0, "LAK": 20.0}, {"member": "Bi", "note": "In HSE06, r²SCAN, TASK and LAK its effect on the Fermi level is uncertain.", "HSE06": 56.0, "r²SCAN": 52.0, "TASK": 83.0, "LAK": 65.0}], "agreement": {"margin": 10.0, "all methods": {"on_each_member's_sign": {"agree": 5, "disagree": 0, "too_close_to_tell": 3}, "on_each_pair's_order": {"agree": 21, "disagree": 0, "too_close_to_tell": 7}}, "TASK against r²SCAN": {"on_each_member's_sign": {"agree": 5, "disagree": 0, "too_close_to_tell": 2}, "on_each_pair's_order": {"agree": 17, "disagree": 0, "too_close_to_tell": 4}, "mean_difference": 16.3, "mean_absolute_difference_as_percent_of_the_mean_size": 66.3, "mean_absolute_difference_in_changes_between_members_as_percent_of_their_mean_size": 73.5}, "LAK against r²SCAN": {"on_each_member's_sign": {"agree": 5, "disagree": 0, "too_close_to_tell": 2}, "on_each_pair's_order": {"agree": 17, "disagree": 0, "too_close_to_tell": 4}, "mean_difference": 5.29, "mean_absolute_difference_as_percent_of_the_mean_size": 21.6, "mean_absolute_difference_in_changes_between_members_as_percent_of_their_mean_size": 33.1}, "HSE06 against r²SCAN": {"on_each_member's_sign": {"agree": 4, "disagree": 0, "too_close_to_tell": 3}, "on_each_pair's_order": {"agree": 16, "disagree": 0, "too_close_to_tell": 5}, "mean_difference": 7.29, "mean_absolute_difference_as_percent_of_the_mean_size": 36.2, "mean_absolute_difference_in_changes_between_members_as_percent_of_their_mean_size": 49.6}}}, {"quantity": "the Fermi level's depth into the conduction band, in eV", "methods_and_checks": ["Plane-wave PAW calculations in VASP 6.6.1 (our patched build) of ordered supercells with the undoped lattice, on r²SCAN's structures (with rVV10 in a layered host), with no spin–orbit coupling. Our own script unfolds their bands onto the host's. The rise of the absorption edge, or of the Fermi level over the valence edge, missed our check: for 10 donors in oxides and GaN, HSE06's was always above the measured one, by a median of 0.24 eV, or 82%, and the meta-GGAs' by 0.23 to 0.29 eV. It had the right order in 39 of the 41 pairs of one lab's samples that differ by over 0.05 eV. Between two shapes of cell, for 120 donors and acceptors in r²SCAN, the dopant's effect on the Fermi level differed by a median of 0.006 eV (2% of its depth), and for one in ten by over 0.04 eV (9%). Its effect on the mass differed by under 4% of the mass for nine in ten."], "members": [{"member": "P", "HSE06": 0.3, "r²SCAN": 0.295, "TASK": 0.342, "LAK": 0.262}, {"member": "As", "HSE06": 0.314, "r²SCAN": 0.308, "TASK": 0.355, "LAK": 0.277}, {"member": "Sb", "HSE06": 0.312, "r²SCAN": 0.307, "TASK": 0.359, "LAK": 0.276}, {"member": "Te", "note": "In HSE06, r²SCAN and TASK it mixes so much with the band that its mass is rough.", "HSE06": 0.535, "r²SCAN": 0.488, "TASK": 0.556}, {"member": "Bi", "note": "In HSE06, r²SCAN, TASK and LAK its effect on the Fermi level is uncertain.", "HSE06": 0.335, "r²SCAN": 0.327, "TASK": 0.378, "LAK": 0.299}], "agreement": {"margin": 0.03, "all methods": {"on_each_member's_sign": {"agree": 5, "disagree": 0}, "on_each_pair's_order": {"agree": 5, "disagree": 0, "too_close_to_tell": 5}}, "r²SCAN against HSE06": {"on_each_member's_sign": {"agree": 5, "disagree": 0}, "on_each_pair's_order": {"agree": 5, "disagree": 0, "too_close_to_tell": 5}, "mean_difference": -0.0142, "mean_absolute_difference_as_percent_of_the_mean_size": 4.0, "mean_absolute_difference_in_changes_between_members_as_percent_of_their_mean_size": 17.6}, "TASK against HSE06": {"on_each_member's_sign": {"agree": 5, "disagree": 0}, "on_each_pair's_order": {"agree": 5, "disagree": 0, "too_close_to_tell": 5}, "mean_difference": 0.0388, "mean_absolute_difference_as_percent_of_the_mean_size": 10.8, "mean_absolute_difference_in_changes_between_members_as_percent_of_their_mean_size": 11.0}, "LAK against HSE06": {"on_each_member's_sign": {"agree": 4, "disagree": 0}, "on_each_pair's_order": {"agree": 1, "disagree": 0, "too_close_to_tell": 5}, "mean_difference": -0.0367, "mean_absolute_difference_as_percent_of_the_mean_size": 11.7, "mean_absolute_difference_in_changes_between_members_as_percent_of_their_mean_size": null}}}, {"quantity": "the electrons' optical mass, in free electron masses", "methods_and_checks": ["Plane-wave PAW calculations in VASP 6.6.1 (our patched build) of ordered supercells with the undoped lattice, on r²SCAN's structures (with rVV10 in a layered host), with no spin–orbit coupling. Our own script unfolds their bands onto the host's. The masses missed our check against measured plasma energies: for 10 pairs of host and dopant, HSE06's median error was 32%, and the meta-GGAs' 19 to 34%. In HSE06, Mo in In₂O₃ got no mass, and counts as a miss. P in Ge was within 1%, Sn in In₂O₃ about 10% too light, C in GaAs 45% too heavy, and Nb in SrTiO₃ 65% too light. Two labs' masses for Al in ZnO themselves differ by a factor of 1.8. Between two shapes of cell, for 120 donors and acceptors in r²SCAN, the dopant's effect on the Fermi level differed by a median of 0.006 eV (2% of its depth), and for one in ten by over 0.04 eV (9%). Its effect on the mass differed by under 4% of the mass for nine in ten."], "members": [{"member": "P", "HSE06": 0.42, "r²SCAN": 0.436, "TASK": 0.436, "LAK": 0.448}, {"member": "As", "HSE06": 0.41, "r²SCAN": 0.426, "TASK": 0.425, "LAK": 0.436}, {"member": "Sb", "HSE06": 0.413, "r²SCAN": 0.428, "TASK": 0.425, "LAK": 0.437}, {"member": "Te", "note": "In HSE06, r²SCAN and TASK it mixes so much with the band that its mass is rough.", "HSE06": 0.438, "r²SCAN": 0.457, "TASK": 0.446}, {"member": "Bi", "note": "In HSE06, r²SCAN, TASK and LAK its effect on the Fermi level is uncertain.", "HSE06": 0.399, "r²SCAN": 0.415, "TASK": 0.413, "LAK": 0.424}], "agreement": {"margin": 0.04, "all methods": {"on_each_member's_sign": {"agree": 5, "disagree": 0}, "on_each_pair's_order": {"agree": 0, "disagree": 0, "too_close_to_tell": 10}}, "r²SCAN against HSE06": {"on_each_member's_sign": {"agree": 5, "disagree": 0}, "on_each_pair's_order": {"agree": 0, "disagree": 0, "too_close_to_tell": 10}, "mean_difference": 0.0164, "mean_absolute_difference_as_percent_of_the_mean_size": 3.9, "mean_absolute_difference_in_changes_between_members_as_percent_of_their_mean_size": null}, "TASK against HSE06": {"on_each_member's_sign": {"agree": 5, "disagree": 0}, "on_each_pair's_order": {"agree": 0, "disagree": 0, "too_close_to_tell": 10}, "mean_difference": 0.013, "mean_absolute_difference_as_percent_of_the_mean_size": 3.1, "mean_absolute_difference_in_changes_between_members_as_percent_of_their_mean_size": null}, "LAK against HSE06": {"on_each_member's_sign": {"agree": 4, "disagree": 0}, "on_each_pair's_order": {"agree": 0, "disagree": 0, "too_close_to_tell": 6}, "mean_difference": 0.0258, "mean_absolute_difference_as_percent_of_the_mean_size": 6.3, "mean_absolute_difference_in_changes_between_members_as_percent_of_their_mean_size": null}}}, {"quantity": "the electrons' optical mass over that of the undoped host's rigid bands with as many, less one, in %", "methods_and_checks": ["Plane-wave PAW calculations in VASP 6.6.1 (our patched build) of ordered supercells with the undoped lattice, on r²SCAN's structures (with rVV10 in a layered host), with no spin–orbit coupling. Our own script unfolds their bands onto the host's. Between two shapes of cell, for 120 donors and acceptors in r²SCAN, the dopant's effect on the Fermi level differed by a median of 0.006 eV (2% of its depth), and for one in ten by over 0.04 eV (9%). Its effect on the mass differed by under 4% of the mass for nine in ten."], "members": [{"member": "P", "HSE06": 0.0, "r²SCAN": 1.0, "TASK": 1.0, "LAK": 2.0}, {"member": "As", "HSE06": -2.0, "r²SCAN": -1.0, "TASK": -1.0, "LAK": 0.0}, {"member": "Sb", "HSE06": -2.0, "r²SCAN": -1.0, "TASK": -1.0, "LAK": 0.0}, {"member": "Te", "note": "In HSE06, r²SCAN and TASK it mixes so much with the band that its mass is rough.", "HSE06": 2.0, "r²SCAN": 3.0, "TASK": 3.0}, {"member": "Bi", "note": "In HSE06, r²SCAN, TASK and LAK its effect on the Fermi level is uncertain.", "HSE06": -5.0, "r²SCAN": -3.0, "TASK": -4.0, "LAK": -3.0}], "agreement": {"margin": 8.0, "all methods": {"on_each_member's_sign": {"agree": 0, "disagree": 0, "too_close_to_tell": 5}, "on_each_pair's_order": {"agree": 0, "disagree": 0, "too_close_to_tell": 10}}, "r²SCAN against HSE06": {"on_each_member's_sign": {"agree": 0, "disagree": 0, "too_close_to_tell": 5}, "on_each_pair's_order": {"agree": 0, "disagree": 0, "too_close_to_tell": 10}, "mean_difference": 1.2, "mean_absolute_difference_as_percent_of_the_mean_size": null, "mean_absolute_difference_in_changes_between_members_as_percent_of_their_mean_size": null}, "TASK against HSE06": {"on_each_member's_sign": {"agree": 0, "disagree": 0, "too_close_to_tell": 5}, "on_each_pair's_order": {"agree": 0, "disagree": 0, "too_close_to_tell": 10}, "mean_difference": 1.0, "mean_absolute_difference_as_percent_of_the_mean_size": null, "mean_absolute_difference_in_changes_between_members_as_percent_of_their_mean_size": null}, "LAK against HSE06": {"on_each_member's_sign": {"agree": 0, "disagree": 0, "too_close_to_tell": 4}, "on_each_pair's_order": {"agree": 0, "disagree": 0, "too_close_to_tell": 6}, "mean_difference": 2.0, "mean_absolute_difference_as_percent_of_the_mean_size": null, "mean_absolute_difference_in_changes_between_members_as_percent_of_their_mean_size": null}}}]}